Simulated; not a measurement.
{"formula": "NaThCoH6", "space_group": "F-43m", "property": "magnetic ground state among collinear orders", "method": {"name": "r²SCAN", "program": "dft", "known_error": "On insulators without a U in our tests, it told rightly whether a magnet has a net moment or is an antiferromagnet in 124 of 135, missed measured ordered moments by 0.4 μB on average, and gave an order to 9 of 22 that really have none. Its competing phases and elements may have used any of our builds. Put on one zero, their energies agreed within 0.13 meV per atom in nine of ten, but about one magnetic run in fifty ended in another state."}, "notes": ["The moments are spins alone, and a site's is that within a sphere whose radius is about 0.4 of its atom's shortest bond.", "The values with spin–orbit coupling rest on a further run, with no atom moved and the spins started along c. All the others leave it out."], "caution": "Some of these results are doubtful; see the notes after them.", "values": {"magnetic_order": "antiferromagnetic", "kind_of_order_is_decided_in_this_method": true, "net_moment_μB_per_formula_unit": 0.0, "site_moments_μB": {"Co": [1.34, -1.34]}, "with_spin_orbit": {"sizes_of_spin_moments_μB": {"Co": 1.34}}, "without_it_on_the_same_k_points": {"sizes_of_spin_moments_μB": {"Co": 1.34}}, "list_of_orders": [{"order": "the ground state's order (spins opposed in 2/3 of the Co–Co pairs at 4.94 Å and 1/3 at 6.99 Å)", "energy_meV_per_magnetic_atom": -87}, {"order": "spins opposed in 2/3 of the Co–Co pairs at 4.94 Å and none at 6.99 Å", "energy_meV_per_magnetic_atom": -85}, {"order": "spins opposed in half of the Co–Co pairs at 4.94 Å and all at 6.99 Å", "energy_meV_per_magnetic_atom": -66}, {"order": "parallel spins", "energy_meV_per_magnetic_atom": 0}]}, "structure": {"cell": {"a": 6.976}, "sites": [["Na", "4a", 0, 0, 0], ["Th", "4b", 0.5, 0.5, 0.5], ["Co", "4c", 0.25, 0.25, 0.25], ["H", "24g", 0.0094, 0.25, 0.25]], "relaxed_in": "r²SCAN", "starting_structure": "a calculated one, made by putting other elements into a structure from the Materials Project or the Crystallography Open Database and relaxing it with the learned potential PET-OMat"}, "ground_state": {"method": "r²SCAN", "program": "dft", "energy_above_hull_meV_per_atom": 0}, "notes_on_the_results": {"notes": ["By their coarse meshes of k-points, the list's energies can be several meV off.", "Spins are opposed in 2/3 of the Co–Co pairs at 4.93 Å and in 1/3 at 6.98 Å.", "This is the lowest state found from five collinear starts. The list's distances and energies, per Co, are from rougher runs with fewer k-points, on the structure relaxed from parallel spins. With the two compared states relaxed and with the full k-points, this state lies 89 meV per Co below parallel spins. In rougher runs, whose k-points may differ, another magnetic order lies only 1.7 meV per Co above the one that is given, and has a gap in r²SCAN that is about 0.3 eV narrower. The list leaves out the state without moments, which lies at +482.", "In its magnetic order, a distortion shifts atoms by up to 0.02 Å, which is averaged out in the structure that is given.", "Without a U, the gap in r²SCAN of a compound with moments on an open d shell can be several times too narrow."]}}